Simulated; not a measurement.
{"title": "The residual resistivity of NiAl (CsCl type) with Ga on sites of Al, 25.0 for each 100 of all its sites, which is 50% of its Al sites", "composition, at.%": {"Ni": 50.0, "Al": 25.0, "Ga": 25.0}, "the perfect crystal": "NiAl (CsCl type), Pm-3m (221)", "series": ["The residual resistivity of NiAl (CsCl type) with Ga on sites of Al", "The residual resistivity of NiAl (CsCl type) with defects, about 25 for each 100 of all the crystal's sites", "The residual resistivity of aluminides with Ga on sites of Al, about 25 for each 100 of all the crystal's sites"], "method": "The Kubo–Greenwood formula, summed by our own script on the levels and velocities of plane-wave PAW DFT in VASP 6.6.1, in r²SCAN, PBEsol and LDA, all on structures that PBEsol relaxed at 400 eV on 2×2×2 k-points. Each method has one self-consistent run on each cell, on 8 other inequivalent k-points, at 400 eV, with a Gaussian smearing of 0.1 eV and the PBE PAW datasets Al, Ni and Ga. These cells have no spin, since PBEsol, begun with parallel moments, had kept none over 0.15 μB by the end of its relaxation, though its iterations can lose weak ones. A periodic cell conducts perfectly by itself, so each one's conductivity, as a mean over directions, was summed with an added scattering rate η of 0.1 to 0.5 eV (a Lorentzian's half width), and fitted to 1/(ρ + aη) + cη. The result is the cells' mean ρ, and the extrapolation is our own. The atoms are at rest, so it leaves out phonons, as well as grain boundaries, surfaces, spin–orbit coupling and localisation beyond the cell.", "structures found by": "Three supercells of different shapes each had 106 Ni and 106 Al sites. In each, 53 random Al atoms were replaced by Ga. Each cell was shaken and relaxed on the learned potential PET-MAD, and PBEsol then relaxed its atoms and its cell. The disorder is frozen in, and wasn't annealed. We didn't calculate whether the crystal would hold so much, or would hold it in this form, so a real film may instead have other defects, clusters or a second phase.", "our tests": "We compared about 680 of our results with about 3 defects for each 100 sites, in PBEsol, with the dilute limit by another method and program, which they needn't match exactly. In hosts with ample carriers, about 530 defects with no spin gave a median of 0.99 times that limit, with four fifths between 0.78 and 1.22 times, and all between 0.3 and 2.5. Another 70 weak scatterers, whose limit is under 5 µΩ·cm, gave 0.8 to 2.3 times, and 34 that were run with spin 0.2 to 1.9. In semimetals and other hosts with few carriers, 46 gave 0.1 to 3.3 times. That leaves out the cases that we call unresolved and ten whose guests lay in another place, and no larger amount was compared. The functionals share these errors, so their spread is no bound on them.", "lab check": "This method narrowly passed its lab check on crystals. r²SCAN (or PBEsol, for three with moments) was off by a factor of 1.32 on average, where our limit for passing is 1.35, against the measured residual resistivities of 21 crystals with 2 to 26% of vacancies or solutes. It gave 0.6 to 1.3 times the measured value, but 3.5 times for one nitride whose perfect crystal is unstable. It put in the right order all ten pairs that differ only in amount, and whose measured values differ by over 20%. None had interstitials or exchanged atoms, and none was of NiAl, TiN, Ru, Mo, Rh or Ir.", "doubts": ["The perfect crystal should give zero, but gives 0.31 µΩ·cm in r²SCAN, 0.32 µΩ·cm in PBEsol and 0.29 µΩ·cm in LDA, as the fit can take low transitions between a crystal's own bands for scattering. This value may be too high by about as much."], "the methods' range, as % of their mean": 6, "each element's rough share of the states at the Fermi level within the atoms' spheres, in r²SCAN, %": {"Ni": 84, "Al": 4, "Ga": 12}, "the first cell": {"vectors, Å": [[0.003, -11.491, 5.727], [2.864, -5.741, -11.442], [14.334, 2.87, 2.864]], "atoms, Å": [["Al", 4.29, -10.04, -7.16], ["Al", 4.29, -12.93, -1.42], ["Al", 4.3, -7.18, -7.15], ["Al", 4.29, -7.17, -4.29], ["Al", 4.3, -7.19, -1.43], ["Al", 4.29, -7.18, 1.43], ["Al", 4.29, -4.31, -7.15], ["Al", 4.31, -4.31, -4.29], ["Al", 4.29, -4.31, 1.43], ["Al", 4.31, -12.94, 1.43], ["Al", 4.3, -1.44, 1.43], ["Al", 7.17, -12.92, -4.28], ["Al", 7.15, -12.93, -1.42], ["Al", 7.18, -10.07, 1.44], ["Al", 7.16, -7.17, -7.16], ["Al", 7.17, -7.17, 4.3], ["Al", 10.02, -12.91, -4.3], ["Al", 7.15, -4.3, -4.28], ["Al", 7.18, -4.31, -1.43], ["Al", 7.17, -4.31, 4.29], ["Al", 7.16, -12.93, 1.43], ["Al", 10.05, -10.05, -4.29], ["Al", 10.04, -10.06, 1.43], ["Al", 10.03, -7.19, -4.27], ["Al", 10.04, -7.17, -1.43], ["Al", 10.03, -4.31, -7.15], ["Al", 10.03, -4.32, -1.42], ["Al", 10.04, -1.45, -1.43], ["Al", 12.9, -10.05, -4.27], ["Al", 12.91, -10.06, -1.42], ["Al", 12.91, -10.06, 1.43], ["Al", 12.91, -7.18, 1.46], ["Al", 12.9, -7.17, 4.3], ["Al", 12.91, -7.19, 7.15], ["Al", 12.91, -4.31, 1.45], ["Al", 12.9, -4.31, 4.3], ["Al", 15.76, -10.05, -4.28], ["Al", 12.9, -1.42, -4.28], ["Al", 12.89, -1.44, -1.42], ["Al", 12.91, -1.43, 1.44], ["Al", 12.91, -1.45, 4.29], ["Al", 12.91, 1.44, 1.43], ["Al", 15.76, -10.04, -1.43], ["Al", 15.78, -10.06, 1.43], ["Al", 15.77, -7.18, -4.29], ["Al", 15.76, -7.18, -1.44], ["Al", 1.42, -10.06, 4.3], ["Al", 15.77, -4.32, -4.29], ["Al", 15.77, -4.32, -1.43], ["Al", 4.29, -12.92, -7.14], ["Al", 1.43, -4.3, -1.42], ["Al", 1.44, -4.31, 1.43], ["Al", 1.42, -1.43, -1.43], ["Ni", 17.19, -8.61, -5.71], ["Ni", 14.33, 2.86, 2.86], ["Ni", 2.87, -14.35, -5.73], ["Ni", 2.87, -14.36, -2.86], ["Ni", 2.86, -11.48, -5.73], ["Ni", 2.87, -11.48, -2.86], ["Ni", 2.87, -11.48, 0.01], ["Ni", 2.87, -11.48, 2.87], ["Ni", 2.86, -8.62, -8.58], ["Ni", 2.86, -8.61, -5.73], ["Ni", 2.86, -8.62, -2.86], ["Ni", 2.86, -8.62, 0.0], ["Ni", 2.86, -8.62, 2.87], ["Ni", 2.86, -5.75, -8.59], ["Ni", 2.87, -5.75, -5.72], ["Ni", 2.87, -5.76, -2.86], ["Ni", 2.87, -5.75, 0.0], ["Ni", 2.87, -5.74, 2.87], ["Ni", 2.87, -2.88, -5.72], ["Ni", 2.87, -2.88, -2.85], ["Ni", 2.87, -2.88, 0.0], ["Ni", 2.86, 0.0, 0.0], ["Ni", 5.72, -14.36, -5.71], ["Ni", 5.73, -14.36, -2.85], ["Ni", 5.73, -11.47, -5.72], ["Ni", 5.73, -11.48, -2.86], ["Ni", 5.73, -11.5, 0.01], ["Ni", 5.74, -11.49, 2.87], ["Ni", 5.73, -8.61, -8.58], ["Ni", 5.74, -8.61, -5.72], ["Ni", 5.74, -8.62, -2.86], ["Ni", 5.73, -8.62, 0.0], ["Ni", 5.72, -8.62, 2.88], ["Ni", 5.73, -8.61, 5.73], ["Ni", 5.73, -5.74, -8.58], ["Ni", 5.72, -5.74, -5.72], ["Ni", 5.73, -5.75, -2.86], ["Ni", 5.73, -5.76, 0.01], ["Ni", 5.73, -5.75, 2.87], ["Ni", 5.72, -2.87, -5.72], ["Ni", 5.73, -2.87, -2.85], ["Ni", 5.73, -2.87, -0.01], ["Ni", 5.74, -2.86, 2.86], ["Ni", 5.75, 0.01, -0.01], ["Ni", 8.59, -14.36, -2.86], ["Ni", 8.6, -11.48, -5.72], ["Ni", 8.61, -11.49, -2.85], ["Ni", 8.61, -11.5, 0.01], ["Ni", 8.59, -11.49, 2.87], ["Ni", 8.6, -8.62, -5.71], ["Ni", 8.6, -8.61, -2.85], ["Ni", 8.59, -8.62, 0.01], ["Ni", 8.61, -8.62, 2.86], ["Ni", 8.61, -8.61, 5.73], ["Ni", 8.6, -5.74, -8.58], ["Ni", 8.6, -5.74, -5.72], ["Ni", 8.6, -5.75, -2.85], ["Ni", 8.6, -5.75, 0.02], ["Ni", 8.6, -5.75, 2.85], ["Ni", 8.6, -2.87, -5.71], ["Ni", 8.61, -2.89, -2.86], ["Ni", 8.6, -2.88, 0.01], ["Ni", 8.59, -2.87, 2.85], ["Ni", 8.59, 0.01, 0.0], ["Ni", 11.48, -14.35, -2.86], ["Ni", 11.46, -11.48, -5.72], ["Ni", 11.46, -11.49, -2.85], ["Ni", 11.46, -11.49, 0.01], ["Ni", 11.48, -11.49, 2.87], ["Ni", 11.46, -8.62, -5.72], ["Ni", 11.47, -8.62, -2.85], ["Ni", 11.48, -8.63, 0.01], ["Ni", 11.47, -8.62, 2.87], ["Ni", 11.47, -8.62, 5.72], ["Ni", 11.46, -5.75, -8.59], ["Ni", 11.47, -5.75, -5.71], ["Ni", 11.48, -5.74, -2.85], ["Ni", 11.48, -5.75, 0.01], ["Ni", 11.47, -5.75, 2.87], ["Ni", 11.47, -5.74, 5.73], ["Ni", 11.45, -2.86, -5.71], ["Ni", 11.47, -2.87, -2.86], ["Ni", 11.47, -2.87, 0.01], ["Ni", 11.47, -2.88, 2.86], ["Ni", 11.47, 0.0, 0.0], ["Ni", 11.47, 0.0, 2.86], ["Ni", 14.33, -14.35, -2.85], ["Ni", 14.33, -11.48, -2.86], ["Ni", 14.34, -11.48, 0.01], ["Ni", 14.35, -11.49, 2.87], ["Ni", 14.34, -8.62, -5.72], ["Ni", 14.33, -8.62, -2.86], ["Ni", 14.33, -8.63, 0.01], ["Ni", 14.34, -8.62, 2.87], ["Ni", 14.33, -8.62, 5.73], ["Ni", 14.32, -5.75, -5.72], ["Ni", 14.33, -5.74, -2.86], ["Ni", 14.33, -5.75, 0.01], ["Ni", 14.34, -5.74, 2.87], ["Ni", 14.33, -5.74, 5.74], ["Ni", 14.34, -2.86, -5.73], ["Ni", 14.34, -2.87, -2.85], ["Ni", 14.33, -2.87, 0.02], ["Ni", 14.34, -2.87, 2.87], ["Ni", 14.34, 0.0, 0.01], ["Ni", 14.33, 0.0, 2.87], ["Ga", 4.3, -15.8, -4.29], ["Ga", 4.3, -12.91, -4.28], ["Ga", 4.29, -10.03, -4.31], ["Ga", 4.3, -10.05, -1.43], ["Ga", 4.32, -10.05, 1.44], ["Ga", 4.28, -10.05, 4.3], ["Ga", 4.3, -7.18, 4.3], ["Ga", 4.3, -4.33, -1.43], ["Ga", 7.17, -10.03, -7.17], ["Ga", 4.28, -1.43, -1.43], ["Ga", 7.17, -15.8, -4.29], ["Ga", 7.19, -10.07, -4.29], ["Ga", 7.17, -10.07, -1.41], ["Ga", 7.17, -10.03, 4.28], ["Ga", 7.16, -7.17, -4.3], ["Ga", 7.17, -7.17, -1.42], ["Ga", 7.15, -7.21, 1.46], ["Ga", 7.16, -4.3, -7.13], ["Ga", 7.15, -4.31, 1.43], ["Ga", 7.19, -1.46, -1.45], ["Ga", 7.15, -1.43, 1.43], ["Ga", 10.02, -7.18, -7.13], ["Ga", 10.04, -15.77, -4.27], ["Ga", 10.01, -12.95, -1.44], ["Ga", 10.05, -10.03, -1.42], ["Ga", 10.03, -10.08, 4.28], ["Ga", 10.05, -7.2, 1.42], ["Ga", 10.03, -7.18, 4.29], ["Ga", 12.9, -12.9, -4.28], ["Ga", 10.02, -4.33, -4.29], ["Ga", 10.05, -4.31, 1.42], ["Ga", 10.03, -4.31, 4.3], ["Ga", 10.03, -1.42, -4.27], ["Ga", 10.05, -1.43, 1.41], ["Ga", 12.91, -7.18, -7.16], ["Ga", 10.05, 1.44, 1.43], ["Ga", 12.89, -12.91, -1.4], ["Ga", 12.91, -10.05, 4.3], ["Ga", 12.9, -7.2, -4.28], ["Ga", 12.9, -7.19, -1.4], ["Ga", 12.88, -4.3, -7.15], ["Ga", 12.92, -4.28, -4.29], ["Ga", 12.9, -4.29, -1.41], ["Ga", 15.75, -4.33, -7.15], ["Ga", 15.77, -12.91, -1.44], ["Ga", 1.46, -12.93, 1.44], ["Ga", 1.42, -10.07, -1.44], ["Ga", 1.42, -10.05, 1.45], ["Ga", 1.43, -7.17, -1.44], ["Ga", 1.44, -7.16, 1.45], ["Ga", 15.77, -1.44, -4.29], ["Ga", 1.44, -4.33, -4.27], ["Ga", 4.32, -7.19, -10.01]]}, "run_times": ["relaxations with the learned potential PET-MAD, and not DFT, 4 runs (212 atoms): 23 to 32 s each on 4 vCPUs (AMD EPYC).", "PBEsol test for moments, in VASP, 4 runs (212 atoms): 1,596 to 2,167 s each on 32 vCPUs (AMD EPYC, Intel Xeon).", "PBEsol relaxation, in VASP, 4 runs (212 atoms): 535 to 595 s each on 32 vCPUs (AMD EPYC).", "r²SCAN single point with optical matrix elements, in VASP, 6 runs (212 atoms): 2,766 to 4,125 s each on 32 vCPUs (AMD EPYC, Intel Xeon).", "PBEsol single point with optical matrix elements, in VASP, 6 runs (212 atoms): 1,366 to 2,561 s each on 32 vCPUs (AMD EPYC).", "LDA single point with optical matrix elements, in VASP, 6 runs (212 atoms): 1,319 to 3,003 s each on 32 vCPUs (AMD EPYC, Intel Xeon)."]}